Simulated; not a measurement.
{"material": "amorphous SiO₂/largely crystalline HfO₂ with an oxide layer of 50% B and 50% Lu", "family": "dipole layers between amorphous silica and largely crystalline hafnia", "design": {"dopant": "B", "codopant": "Lu", "share": 50}, "added_cations_1e14_per_cm2": {"B": 3.63, "Lu": 3.63}, "method": "Learned potentials made this structure. NEP89 quenched the two films, and PET-MAD relaxed them, and then, with every mass set to 25 u, melted the middle of the stack at 5000 K, held it at 3200 K for 4.5 ps, cooled it to 1400 K in 9 ps and then to 100 K, and relaxed it. r²SCAN at 500 eV (PAW, Γ point, dipole correction) then relaxed it for up to 12 steps, towards 0.12 eV/Å. Atoms tagged 0 stayed where the potentials put them, and those tagged 2 moved as one body. The undoped stacks' and crystalline oxides' values were calculated beforehand in the DFT code, with the same PAW files. A threshold shift is the vacuum step of a blank, which is the same stack with a layer of HfO₂, less this stack's.", "check_against_measurements": "This method missed its check: for six elements, differences between mean shifts were 0.32 V off, where 0.25 was allowed and predicting no change gives 0.44. That supports a large change's direction, and not its size. The other quantities are unchecked. No measured shift was compared for B. No measured shift was compared for Lu.", "limits": "There is no silicon channel, gate metal or fixed charge, and the layer was put at the interface by hand. The potentials have no explicit long-range electrostatics. PET-MAD's energies favour large dipoles more than r²SCAN's do, so it probably exaggerates differences between layers. The slab's free faces can set its gap. The melt's height is fixed by an assumed volume for each oxide, which the added thickness mostly repeats.", "note": "This is one small glass. Its step scatters from glass to glass by 0.6 to 1.2 V, depending on the layer, so only the mean of many is a prediction. A state's shares are as the DFT code divides it among the atoms, and another division would give other shares.", "zero_of_the_shifts": "The blank only adds HfO₂ to HfO₂, which should shift nothing, yet its vacuum step lies 0.26 ± 0.05 V from that of the stack with no layer, for an unknown cause. So the zero of these shifts is unsure by about that much, and those from the blank were mostly more negative than the measured ones. This layer's mean shift is negative from the blank and positive from the stack with no layer, so the calculation doesn't show which way it moves a threshold.", "threshold_shift_of_all_cells_V": {"mean": -0.141, "standard_error": 0.079, "cells": 125, "mean_from_the_stack_with_no_layer": 0.133}, "r2SCAN": {"vacuum_step_hafnia_less_silica_eV": -1.992, "slab_gap_eV": 4.227, "highest_filled_state_shares": {"Si": 0.01, "O": 0.94, "Hf": 0.03, "Lu": 0.02, "B": 0.0}, "lowest_empty_state_shares": {"Si": 0.0, "O": 0.39, "Hf": 0.6, "Lu": 0.0, "B": 0.0}, "threshold_shift_V": -0.312, "largest_force_left_eV_per_angstrom": 0.105, "dopants": {"B": {"effective_coordination_number": 2.91, "oxygen_bond_angstrom": 1.367, "share_of_its_oxygens_on_Si": 0.18, "share_of_its_oxygens_on_Hf": 0.73}, "Lu": {"effective_coordination_number": 5.34, "oxygen_bond_angstrom": 2.227, "share_of_its_oxygens_on_Si": 0.3, "share_of_its_oxygens_on_Hf": 0.75}}, "Si_O_Si_bridges": 43, "oxygens_on_one_Si": 10, "O_O_bonds": 0}, "structure_from_the_learned_potentials": {"cell_angstrom": [10.5, 10.5, 29.0], "elements": "Si O Si Si Si O O Si O O Si O O O O O Si O Si O O O O Si O Si Si O O O O Si O O O Si Si Si O O O Si Si Si Si O Si O O O O O O Si O O Si O O O O O O O O O Si O O Si O O Hf Hf O O O O Hf O Hf O O O O O O O Hf O O O O Hf Hf O O O Hf Hf O O Hf Hf O O O Hf O O O O O O O Hf Hf O Hf O O O O O O O O Hf O Hf O Hf Hf O O Hf O Hf O Hf O Hf Hf O O Lu O O B O O B Lu B O O O O Lu B O O O Lu", "tags": "00010100000110000111010101100011010000111011011010101100001101001110101121222121112211121121222212212221221122112221221111221112121121122122111111111111111111111111", "positions_angstrom": [[4.517, 4.554, 6.236], [3.075, 4.313, 6.929], [4.161, 9.939, 6.253], [7.174, 8.005, 11.852], [8.043, 7.101, 6.318], [4.379, 0.496, 10.272], [4.951, 3.144, 5.579], [3.866, 0.668, 8.734], [1.1, 3.578, 8.596], [8.564, 9.489, 8.684], [5.426, 1.963, 6.596], [8.516, 0.246, 11.027], [8.205, 2.672, 12.162], [9.339, 2.092, 8.324], [1.422, 2.11, 6.488], [8.844, 5.83, 5.722], [1.598, 0.598, 7.069], [7.535, 8.626, 13.287], [5.188, 10.305, 11.518], [8.413, 8.077, 10.852], [9.036, 8.365, 6.38], [6.225, 0.882, 12.165], [6.899, 2.22, 7.162], [0.721, 5.666, 12.974], [2.257, 0.732, 8.547], [5.34, 6.062, 11.258], [9.033, 9.425, 10.23], [7.51, 6.721, 7.816], [4.508, 1.939, 7.95], [8.569, 0.456, 6.427], [2.347, 8.251, 11.394], [0.811, 8.546, 11.804], [5.689, 4.797, 7.342], [4.418, 7.097, 12.103], [2.621, 10.382, 6.033], [6.006, 6.187, 8.115], [9.541, 4.578, 6.437], [8.461, 1.982, 6.942], [4.188, 4.831, 14.149], [5.581, 6.151, 9.665], [0.112, 9.146, 10.454], [9.264, 9.726, 7.217], [3.539, 4.405, 12.694], [3.402, 8.233, 12.629], [1.624, 3.633, 7.043], [4.054, 9.782, 12.6], [7.844, 1.09, 12.244], [5.227, 0.574, 5.781], [0.272, 7.092, 12.39], [0.638, 4.596, 6.178], [4.647, 4.626, 11.532], [5.017, 7.252, 7.394], [0.83, 9.656, 12.942], [7.924, 8.243, 14.819], [9.304, 4.631, 8.071], [4.519, 5.859, 5.244], [5.155, 7.275, 5.767], [0.322, 10.137, 7.262], [0.989, 5.671, 14.645], [6.053, 8.984, 11.135], [6.736, 7.377, 5.384], [2.824, 7.874, 14.097], [4.384, 8.617, 5.346], [4.37, 9.854, 7.892], [2.12, 5.14, 12.34], [9.726, 3.816, 10.452], [9.708, 3.286, 11.966], [8.979, 3.137, 5.921], [6.777, 6.432, 11.921], [10.008, 3.449, 8.956], [3.262, 2.816, 12.995], [9.989, 4.616, 12.877], [3.673, 2.872, 22.235], [1.858, 6.916, 18.845], [8.916, 1.461, 21.75], [3.675, 1.499, 23.71], [1.926, 3.99, 21.933], [3.665, 2.552, 20.126], [0.174, 2.875, 22.231], [7.101, 8.105, 20.066], [5.624, 1.095, 19.639], [2.999, 7.061, 16.969], [5.422, 1.461, 21.749], [3.671, 6.759, 23.68], [3.949, 4.251, 16.616], [0.224, 7.549, 19.943], [0.354, 0.09, 19.677], [1.928, 9.246, 21.921], [5.443, 6.881, 19.627], [7.066, 2.605, 20.152], [7.174, 4.32, 23.754], [4.962, 5.023, 18.984], [3.67, 4.317, 23.756], [0.176, 8.129, 22.202], [5.422, 5.468, 23.319], [8.922, 3.986, 21.939], [3.896, 10.496, 19.705], [3.679, 9.555, 23.74], [8.926, 0.205, 23.327], [1.345, 0.859, 16.36], [5.421, 3.987, 21.943], [0.176, 4.32, 23.748], [7.176, 8.126, 22.206], [3.55, 3.751, 18.47], [0.173, 6.759, 23.673], [5.419, 6.714, 21.727], [9.082, 5.128, 18.549], [8.81, 6.857, 19.611], [5.431, 9.244, 21.924], [1.926, 6.719, 21.723], [2.738, 1.135, 15.016], [5.264, 1.948, 15.747], [7.171, 1.501, 23.711], [0.178, 9.557, 23.74], [0.175, 1.5, 23.7], [9.23, 1.19, 19.663], [3.678, 8.127, 22.203], [7.171, 6.76, 23.682], [7.016, 4.144, 18.654], [3.558, 7.577, 19.896], [10.085, 4.358, 16.099], [1.431, 9.459, 16.57], [8.918, 6.716, 21.724], [7.18, 9.556, 23.745], [6.84, 4.994, 16.892], [5.647, 7.674, 17.75], [5.616, 0.3, 17.524], [1.925, 5.468, 23.312], [7.139, 5.624, 19.951], [7.171, 2.873, 22.236], [0.036, 2.733, 20.049], [6.998, 9.139, 17.73], [8.923, 5.467, 23.314], [7.539, 9.445, 15.867], [10.137, 1.477, 17.444], [5.428, 0.205, 23.328], [1.929, 1.463, 21.748], [1.541, 7.647, 15.754], [8.926, 9.244, 21.922], [1.929, 0.205, 23.325], [5.42, 2.509, 18.09], [2.206, 0.936, 19.786], [3.689, 2.99, 15.055], [6.984, 6.965, 15.254], [8.358, 2.628, 17.985], [0.159, 3.791, 18.184], [0.034, 1.037, 14.811], [8.486, 0.632, 13.655], [8.938, 1.962, 16.946], [2.199, 1.996, 17.982], [7.477, 0.118, 19.234], [0.742, 4.45, 15.394], [1.684, 1.021, 13.115], [9.167, 1.11, 14.712], [8.491, 7.794, 17.88], [1.923, 4.898, 18.873], [0.513, 6.748, 17.276], [9.449, 7.715, 15.071], [8.799, 6.136, 16.435], [5.468, 1.548, 16.989], [8.44, 1.734, 15.727], [0.342, 2.214, 12.201], [1.649, 3.462, 15.489], [5.144, 6.108, 16.105]]}, "structure_after_r2SCAN": {"cell_angstrom": [10.5, 10.5, 29.0], "elements": "Si O Si Si Si O O Si O O Si O O O O O Si O Si O O O O Si O Si Si O O O O Si O O O Si Si Si O O O Si Si Si Si O Si O O O O O O Si O O Si O O O O O O O O O Si O O Si O O Hf Hf O O O O Hf O Hf O O O O O O O Hf O O O O Hf Hf O O O Hf Hf O O Hf Hf O O O Hf O O O O O O O Hf Hf O Hf O O O O O O O O Hf O Hf O Hf Hf O O Hf O Hf O Hf O Hf Hf O O Lu O O B O O B Lu B O O O O Lu B O O O Lu", "tags": "00010100000110000111010101100011010000111011011010101100001101001110101121222121112211121121222212212221221122112221221111221112121121122122111111111111111111111111", "positions_angstrom": [[4.517, 4.554, 6.236], [3.075, 4.313, 6.929], [4.161, 9.939, 6.253], [7.065, 7.899, 11.84], [8.043, 7.101, 6.318], [4.328, 0.451, 10.279], [4.951, 3.144, 5.579], [3.866, 0.668, 8.734], [1.1, 3.578, 8.596], [8.564, 9.489, 8.684], [5.426, 1.963, 6.596], [8.396, 0.125, 11.031], [8.119, 2.556, 12.126], [9.339, 2.092, 8.324], [1.422, 2.11, 6.488], [8.844, 5.83, 5.722], [1.598, 0.598, 7.069], [7.428, 8.499, 13.287], [5.085, 10.208, 11.525], [8.279, 7.971, 10.807], [9.036, 8.365, 6.38], [6.116, 0.772, 12.198], [6.899, 2.22, 7.162], [0.622, 5.511, 12.983], [2.257, 0.732, 8.547], [5.251, 5.969, 11.241], [8.944, 9.322, 10.235], [7.51, 6.721, 7.816], [4.508, 1.939, 7.95], [8.569, 0.456, 6.427], [2.224, 8.089, 11.414], [0.693, 8.383, 11.83], [5.689, 4.797, 7.342], [4.324, 6.99, 12.101], [2.621, 10.382, 6.033], [6.006, 6.187, 8.115], [9.541, 4.578, 6.437], [8.461, 1.982, 6.942], [4.089, 4.686, 14.136], [5.539, 6.112, 9.658], [0.007, 9.008, 10.491], [9.264, 9.726, 7.217], [3.454, 4.28, 12.671], [3.294, 8.106, 12.632], [1.624, 3.633, 7.043], [3.919, 9.672, 12.572], [7.734, 0.98, 12.236], [5.227, 0.574, 5.781], [0.144, 6.925, 12.394], [0.638, 4.596, 6.178], [4.554, 4.528, 11.502], [5.017, 7.252, 7.394], [0.711, 9.484, 12.978], [7.786, 8.086, 14.818], [9.304, 4.631, 8.071], [4.519, 5.859, 5.244], [5.155, 7.275, 5.767], [0.322, 10.137, 7.262], [0.872, 5.53, 14.654], [5.938, 8.883, 11.143], [6.736, 7.377, 5.384], [2.732, 7.742, 14.11], [4.384, 8.617, 5.346], [4.37, 9.854, 7.892], [2.031, 5.02, 12.344], [9.689, 3.771, 10.458], [9.632, 3.139, 11.93], [8.979, 3.137, 5.921], [6.678, 6.322, 11.93], [10.008, 3.449, 8.956], [3.162, 2.69, 12.961], [9.934, 4.414, 12.907], [3.493, 2.643, 22.237], [1.692, 6.719, 18.843], [8.736, 1.232, 21.752], [3.495, 1.27, 23.711], [1.746, 3.761, 21.935], [3.483, 2.362, 20.128], [-0.006, 2.646, 22.232], [6.924, 7.888, 20.071], [5.441, 0.884, 19.639], [2.861, 6.878, 16.979], [5.242, 1.232, 21.751], [3.491, 6.53, 23.682], [3.823, 4.068, 16.609], [0.051, 7.326, 19.956], [0.172, -0.097, 19.661], [1.748, 9.017, 21.923], [5.274, 6.664, 19.628], [6.881, 2.392, 20.152], [6.994, 4.091, 23.755], [4.804, 4.807, 18.991], [3.49, 4.088, 23.757], [-0.003, 7.9, 22.203], [5.242, 5.239, 23.321], [8.742, 3.758, 21.94], [3.695, 10.315, 19.694], [3.499, 9.326, 23.741], [8.746, -0.024, 23.329], [1.206, 0.692, 16.334], [5.241, 3.758, 21.945], [-0.004, 4.091, 23.75], [6.996, 7.897, 22.207], [3.394, 3.552, 18.452], [-0.007, 6.53, 23.675], [5.239, 6.486, 21.729], [8.93, 4.916, 18.552], [8.64, 6.64, 19.609], [5.251, 9.015, 21.926], [1.746, 6.49, 21.725], [2.602, 0.999, 15.002], [5.108, 1.749, 15.747], [6.991, 1.272, 23.712], [-0.002, 9.328, 23.741], [-0.004, 1.272, 23.702], [9.048, 1.001, 19.65], [3.498, 7.898, 22.205], [6.991, 6.531, 23.684], [6.85, 3.941, 18.648], [3.393, 7.362, 19.914], [9.964, 4.195, 16.094], [1.284, 9.299, 16.554], [8.738, 6.487, 21.726], [7.0, 9.327, 23.746], [6.688, 4.834, 16.907], [5.484, 7.478, 17.759], [5.449, 0.084, 17.519], [1.745, 5.239, 23.314], [6.976, 5.411, 19.955], [6.991, 2.644, 22.238], [-0.127, 2.527, 20.044], [6.838, 8.938, 17.73], [8.743, 5.238, 23.316], [7.422, 9.279, 15.887], [10.002, 1.332, 17.426], [5.249, -0.024, 23.33], [1.749, 1.234, 21.75], [1.426, 7.48, 15.758], [8.746, 9.016, 21.924], [1.749, -0.024, 23.327], [5.239, 2.29, 18.09], [2.014, 0.769, 19.772], [3.57, 2.837, 15.03], [6.821, 6.826, 15.249], [8.169, 2.412, 17.98], [0.028, 3.597, 18.177], [-0.084, 0.926, 14.782], [8.374, 0.513, 13.639], [8.79, 1.791, 16.939], [2.048, 1.822, 17.958], [7.311, -0.09, 19.239], [0.621, 4.303, 15.391], [1.582, 0.862, 13.08], [9.051, 0.994, 14.691], [8.318, 7.571, 17.878], [1.776, 4.706, 18.849], [0.367, 6.588, 17.275], [9.295, 7.529, 15.072], [8.642, 5.946, 16.421], [5.298, 1.332, 16.986], [8.314, 1.6, 15.706], [0.238, 2.023, 12.103], [1.539, 3.326, 15.475], [4.99, 5.95, 16.113]]}, "run_times": ["melt and quench of 2 cells with the learned potential PET-MAD, 64 runs (164 atoms): 3,859 to 5,714 s each on 4 vCPUs (AMD EPYC, Intel Xeon).", "r²SCAN relaxation, 127 runs (164 atoms): 118 to 786 s each on 16 vCPUs (AMD EPYC, Intel Xeon).", "HSE06 single point, 4 runs (164 atoms): 453 to 815 s each on 16 vCPUs (AMD EPYC, Intel Xeon)."]}